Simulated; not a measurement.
{"formula": "Au5Ga4", "space_group": "I4/m", "property": "optical response and colour of a metal", "method": {"name": "r²SCAN", "program": "dft", "known_error": "In our tests on 21 metals, its reflectance near 633 nm missed the measured one by 4 percentage points in the median, but by 19 to 28 in copper, TiN and AuAl₂, and in an earlier test by 38 in VN."}, "notes": ["The spectrum is that of independent particles, without local fields or spin–orbit coupling. The free electrons' damping isn't calculated, but taken as 0.1 eV. The transitions between bands are smeared by 0.1 eV, and their lifetimes, which would smooth peaks and dips, are left out.", "A reflectance is a flat surface's at normal incidence, and the colour is that of its mirror reflection in daylight. They and ε are means over polarisations. The film is free-standing and has that mean ε, and the sunlight is AM1.5G. The sphere is far smaller than the wavelength, and a value for a range is a mean over photon energy.", "r²SCAN puts the filled d bands of Au too high, so any transitions from them begin too low, in a true metal by some tenths of an eV.", "The lowest plasmon is taken as the first energy at which ε₁ rises through zero with an ε₂ under 2, or under 5 if that zero is sharp. The strongest peak of energy loss can lie far higher. Over 8 eV ε₁ often grazes zero, so the plasmon can be many eV wide, and another zero could have counted. Its energy hasn't been tested against measurement."], "values": {"unscreened_plasma_energy_of_free_electrons_eV": 4.83, "least_unscreened_plasma_energy_over_polarisations_eV": 4.62, "polarisation_of_plasmon_and_onset": "along c", "lowest_plasmon_eV": 10.76, "interband_onset_eV": null, "reflectance_percent": {"450 nm": 64, "550 nm": 65, "633 nm": 67, "650 nm": 67}, "permittivity_at_633_nm": {"ε1": -12, "ε2": 21}, "interband_ε2": {"0.5 eV": 89, "0.75 eV": 73, "1 eV": 58, "1.25 eV": 33, "1.5 eV": 26, "2 eV": 20, "3 eV": 10, "5 eV": 4.6}, "plasmonic_quality_−ε1/ε2_at_633_nm": 0.57, "colour_CIELAB": {"L*": 85, "a*": 0, "b*": 1, "C*": 1}, "sunlight_absorbed_by_an_opaque_piece_percent": 30, "daylight_through_a_10_nm_film_percent": 21, "width_of_hyperbolic_range_eV": 0.0, "absorption_of_a_small_sphere_in_water_um2_per_um3": {"400 to 700 nm": 15, "700 to 1350 nm": 3.8}, "mean_interband_ε2_from_800_to_2500_nm": 55}, "structure": {"cell": {"a": 9.744, "c": 3.884}, "sites": [["Au", "2a", 0, 0, 0], ["Au", "8h", 0.289, 0.4332, 0], ["Ga", "8h", 0.0943, 0.2738, 0]], "relaxed_in": "r²SCAN", "starting_structure": "a calculated one from the Alexandria database"}, "ground_state": {"method": "r²SCAN", "program": "dft", "energy_above_hull_meV_per_atom": 115, "magnetic_order": "none"}, "notes_on_the_results": {"notes": ["The free electrons' plasma energy is 4.83 eV (4.6 across c and 5.2 along c). The plasmon is given for light polarised along c, where the crystal conducts best. That polarisation's ε₁ first rises through zero at 8.85 eV, but with an ε₂ of 2.1 that is too damped to count as a plasmon. With such a loss a zero counts only if its width is under a fifth of its energy, and this one's width is more than that energy. The lowest zero that is sharp, or has little loss, is the plasmon at 10.76 eV.", "For light polarised along c, the ε₂ of the transitions between bands is already over 1 at 0.3 eV, the lowest energy that is looked at, so no onset is given. A clear window, in which it stays under 1 just above the plasmon, is looked for only where the plasmon lies under 5 eV.", "At 633 nm, depending on the polarisation, it reflects 66% across c and 70% along c, a contrast of 4 points.", "The absorption of a small sphere of it in water has no strong, clear peak between 0.5 and 5 eV, but rises to 106 μm² per μm³ by 5 eV. The sphere's plasmon needs ε₁ near −3.5 and a small ε₂."]}, "run_times": {"this_property": ["r²SCAN single point with independent-particle optics (9 atoms, 375 k-points, 129 bands, k·p interpolation between the k-points): 1.8 min on 4 vCPUs (Intel Xeon)."]}}